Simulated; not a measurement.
{"reaction": "[As(C₂O₄)(OH)₄]⁻ ⇌ [AsO₂(C₂O₄)(OH)]²⁻ + H₂O + H⁺", "what": "Loss of a proton from As(V) with 1 × oxalate, at a net charge of −1", "ligand": {"name": "oxalate", "as_a_neutral_molecule": "C₂H₂O₄", "SMILES_without_its_movable_protons,_and_with_its_donors_numbered": "[O-:1]C(=[O:2])C([O-:3])=[O:4]"}, "about": "An equilibrium in water at 25 °C and infinite dilution, of the sort that decides what wet etches, cleans and polishes dissolve and keep in solution. A complex here has one central atom, and is given in its lowest form found, with whatever number of bound waters that has. Ions and ligands are crossed to fill series, so many of these species would really precipitate, polymerise or react further, or form too slowly to be seen, and none of that is considered.", "series": ["Loss of a proton from M(V) with 1 × oxalate, at a net charge of −1", "Loss of a proton from As(V) with 1 × L, at a net charge of −1", "Loss of a proton from As(V) with n × oxalate, at a net charge of −1", "Loss of a proton from As(V) with 1 × oxalate, at a net charge of q"], "method": {"solvent": "There are two models of the water, both inside a continuum. The fuller one gives each solute 12 explicit outer waters, beyond any that are bound to its centre. The other has no outer waters. The continuum has no hydrogen bonds, and hydrates small or highly charged ions too weakly, so without outer waters a reaction that neutralises charge is often too favourable by many powers of ten.", "structures": "The learned potential OrbMol-v2, with a cheap continuum and corrections from DFT, searched the number of bound waters, the donors, the protons' places, the shape and the conformation. The lowest forms were then relaxed in B3LYP-D4 by PySCF, in C-PCM water with SMD's radii, with def2-SVP on H to F, def2-TZVP on heavier atoms (less the main groups' f functions), and diffuse functions on N, chalcogens and halogens. They were ranked by their free energy in ωB97M-V, the main method, less 8 kJ/mol for each bound water, which is our estimate of its gain from outer waters. The lowest was given outer waters, as were any close second and any likely form with one or two more bound waters, which may last only among outer ones. The lowest of those was then taken, by that method and the potential's vibrations, or by DFT's own where those were in doubt. It's used in every method. The model with no outer waters uses the form from which that cluster was begun, which needn't be its own lowest. Except under its clusters, a species is described below as it is with no outer waters.", "outer_waters": "The learned potential searched about 250 arrangements of the outer waters on that form, and B3LYP-D4 relaxed the whole of the likeliest cluster in which the solute keeps its protons and ligands. Its vibrations are from one-sided differences of DFT's forces, less the potential's estimate of their anharmonic error. A solute X has the chemical potential of X(H₂O)₁₂, less that of (H₂O)₁₂ at a twelfth of the liquid's concentration. One minimum so stands for the liquid's many arrangements. Bound waters may come off as it relaxes, which leaves more than 12 outer ones, and those further ones are subtracted at water's own chemical potential. The solute's conformation isn't searched again among the waters, so it may keep an inner hydrogen bond that they would really open. A free ligand, or an ion with only water's ligands, usually has the mean of two or three independent searches. Any CCSD(T) value with outer waters is ωB97M-V's, plus what CCSD(T) changes in the reaction without them, in which each proton is for this counted as H₃O⁺ less H₂O. There is none if a species has another form among the waters.", "free_energies": "All methods share the terms for nuclear motion: a rigid rotor with B3LYP-D4's unscaled harmonic vibrations, from differences of its forces, with Grimme's free-rotor entropy for modes under about 100 cm⁻¹. Small imaginary wavenumbers, which waters' nearly free turns often give, count as real. The terms include the spin's multiplicity and the symmetry number, which for a complex and its clusters is that of its donors on the nearest ideal polyhedron, halved if it's chiral and its ligand isn't. A linear complex has the whole molecule's, if that is larger. Other forms, conformers and orbital degeneracy aren't counted. Solutes are at 1 mol/L, and water is the pure liquid.", "energies": "Final energies are single points by PySCF, in the def2-TZVPD basis with density fitting, in SMD's continuum of water at 25 °C, with SMD18's radii for Br and I and at least 2 Å for each metal. Elements past Kr have def2's scalar-relativistic core potentials, and there is no other relativity, no spin–orbit coupling and no counterpoise correction. The second continuum is C-PCM, with 1.2 times the van der Waals radii (1.32 Å for H, and at least 2.4 Å for metals) and no surface tensions. The values in a vacuum are on the same structures. There most ions with two or more negative charges don't bind their last electrons, which only the basis holds in. CCSD(T) is a composite estimate of its basis limit in a vacuum, with ωB97M-V's solvation energy added: Hartree–Fock in quadruple zeta, MP2's correlation extrapolated from triple and quadruple zeta (both by PySCF), and Psi4's DLPNO-CCSD(T) less its local MP2 in triple zeta, with its normal cut-offs, but for a tight one on pairs and looser ones on triples. The bases are jun-cc-pV(n+d)Z for H, B to F and Al to Cl, cc-pwCVnZ for the d block, and aug-cc-pwCVnZ less its highest diffuse shell for the heavier p block, with core potentials from Cu on. The d block's outer cores and the heavier p block's d shells are correlated, and other cores are frozen. On 14 small reactions of ours, the local approximation was 0.014 eV (0.6% of their mean size) from canonical CCSD(T) on average, and at most 0.04 eV (3%), and bound every complex a little too weakly.", "water": "With outer waters, a water molecule's chemical potential is the step from (H₂O)₁₂ to (H₂O)₁₃, by the means of about 16 searches of each. Without them, it's that of one molecule in the continuum, at 55.34 mol/L.", "protons": "With outer waters, the proton's chemical potential is calculated, as the step from (H₂O)₁₂ to H⁺(H₂O)₁₂. Without them it isn't calculated: its hydration free energy is −1112.5 kJ/mol, which Tissandier and colleagues derived from measurements (as given by Kelly, Cramer and Truhlar, J. Phys. Chem. B 111, 408).", "properties": "Charges, spins and Wiberg's bond orders are of ωB97M-V's orbitals in SMD, in intrinsic atomic orbitals that are built on the free atoms' Hartree–Fock orbitals. The frontier levels are that calculation's too, where the lowest empty one is often a diffuse state, and the dipole is about the centre of mass.", "tests": "Of 464 species that were searched again with twice the starts, 13 came out over 14 kJ/mol lower with outer waters, which is 2.5 powers of ten in a constant, and 13 as much higher. The largest fall was 25 kJ/mol. Of 925 searches of outer waters on ions that had several, 1 ended over 25 kJ/mol above their middle one, or the lower of two. Such a stray is left out, but wouldn't be noticed in a complex with a ligand, which nearly always has only one. In 189 reactions with no outer waters, ωB97M-V/def2-QZVPPD was 2.9 kJ/mol from the main method on average (4.2% of their free energies' mean size). In 189 reactions with no outer waters, ωB97M-V by Psi4 was 0.9 kJ/mol from the main method on average (1.3% of their free energies' mean size).", "runs": "The runs below include those on rival forms, whose warnings needn't apply to the forms that are used."}, "results": [{"model": "with 12 outer waters", "equation": "[As(C₂O₄)(OH)₄]⁻ ⇌ [AsO₂(C₂O₄)(OH)]²⁻ + H₂O + H⁺", "known_error": "Against 183 pKa values of complexes and oxoacids that were measured, or follow from measured constants, ωB97M-V's values with 12 outer waters were 1.6 powers of ten off on average (26% of their mean size), with a mean error of −0.3. The other methods' average misses were: PBE0-D3(BJ) 2.2, r²SCAN-D4 2.6, CCSD(T) 2.1 (on 81). Between like-charged cases that differ only in the ion or the ligand, the 1548 changes were off by 55% of their measured mean size, and 90% of the 1221 of a power of ten or more had the right sign. Within one oxidation state, the 563 changes were off by 80% of their measured mean size, and 85% of the 362 of a power of ten or more had the right sign. The check of ωB97M-V, whose marks were 2 powers of ten, 50% and 85%, was missed. For the 29 with this case's charges, the mean error was +0.0, with a standard deviation of 1.6. For the 3 with this ion, the mean error was +1.3. Too few have this ligand to give an error for those.", "scatter": "Independent searches of one solute's outer waters scatter by about 6 kJ/mol, which here is a standard deviation of about 1.4 in the value.", "pKa": {"ωB97M-V": 7.1, "PBE0-D3(BJ)": 3.6, "r²SCAN-D4": 6.1, "CCSD(T)": 1.9}, "agreement": "The 4 methods agree in sign, and span 5.2, or 73% of ωB97M-V's value. They share the structures and the model of the water, whose errors aren't in that spread."}, {"model": "with no outer waters", "equation": "[As(C₂O₄)(OH)₄]⁻ ⇌ [AsO₂(C₂O₄)(OH)]²⁻ + H₂O + H⁺", "known_error": "Against 184 pKa values of complexes and oxoacids that were measured, or follow from measured constants, ωB97M-V's values with no outer waters were 3.7 powers of ten off on average (61% of their mean size), with a mean error of −1.6. The other methods' average misses were: PBE0-D3(BJ) 3.7, r²SCAN-D4 3.6, LC-ωPBE-D3(BJ) 3.8, CCSD(T) 4.3 (on 98). Between like-charged cases that differ only in the ion or the ligand, the 1583 changes were off by 91% of their measured mean size, and 87% of the 1256 of a power of ten or more had the right sign. Within one oxidation state, the 564 changes were off by 118% of their measured mean size, and 85% of the 363 of a power of ten or more had the right sign. The check of ωB97M-V, whose marks were 2 powers of ten, 50% and 85%, was missed. For the 29 with this case's charges, the mean error was +2.8, with a standard deviation of 2.9. For the 3 with this ion, the mean error was +4.9. Too few have this ligand to give an error for those.", "pKa": {"ωB97M-V": 10.1, "PBE0-D3(BJ)": 11.5, "r²SCAN-D4": 11.9, "LC-ωPBE-D3(BJ)": 12.6, "CCSD(T)": 6.5}, "agreement": "The 5 methods agree in sign, and span 6.1, or 60% of ωB97M-V's value. They share the structures and the model of the water, whose errors aren't in that spread.", "in_another_continuum": {"ωB97M-V in C-PCM": 14.9}}], "free_energy's_parts_kJ_per_mol": {"ωB97M-V energy in a vacuum": 1841.5, "ωB97M-V SMD solvation": -580.0, "the protons' cited hydration": -1112.5, "B3LYP-D4 nuclear motion, with spin and symmetry": -91.4, "total with no outer waters": 57.6, "ωB97M-V change to the model with outer waters": -17.0, "total with 12 outer waters": 40.6}, "species": [{"species": "[As(C₂O₄)(OH)₄]⁻", "spin": "singlet", "coordination_number": 6, "shape": "octahedral", "opposite_each_other": ["OH and OH", "OH and carboxyl O of C₂O₄", "OH and carboxyl O of C₂O₄"], "bonds_to_the_centre": [{"donor": "carboxyl O of C₂O₄", "B3LYP-D4_lengths_Å": [1.966, 1.967], "ωB97M-V_bond_orders": [0.43, 0.43]}, {"donor": "OH", "B3LYP-D4_lengths_Å": [1.8, 1.801, 1.816, 1.816], "ωB97M-V_bond_orders": [0.68, 0.68, 0.67, 0.67]}], "ωB97M-V_charges_e": {"As": 2.11, "C₂O₄": -1.28, "OH, on average": -0.46}, "most_positive_proton": {"on": "O", "ωB97M-V_charge_e": 0.412, "B3LYP-D4_bond_length_Å": 0.971}, "ωB97M-V_levels_eV": {"highest filled": -10.352, "lowest empty": 0.595}, "ωB97M-V_dipole_D": 10.51, "ωB97M-V_SMD_solvation_energy_kJ_per_mol": -265.9, "CCSD_T1_diagnostic": 0.0156, "B3LYP-D4_zero_point_energy_kJ_per_mol": 216.1, "symmetry_number": 2, "searched": {"relaxations by the learned potential": 220, "constitutions ranked by DFT": 20, "forms that DFT began to relax": 9}, "B3LYP-D4_harmonic_wavenumbers_cm⁻¹": "68 80 141 174 177 220 246 252 263 285 293 301 310 316 340 344 360 482 553 581 608 622 630 632 795 846 909 1000 1018 1031 1036 1283 1372 1735 1754 3764 3765 3768 3770", "B3LYP-D4_atoms_Å": "As 0.000 0.000 0.000; O -1.654 -0.731 0.773; C -1.605 -1.040 2.032; O -2.532 -1.497 2.680; C -0.216 -0.772 2.674; O 0.644 -0.276 1.838; O 0.005 -1.016 3.848; O -0.465 1.652 0.592; O 0.383 -1.732 -0.387; O 1.665 0.490 -0.478; O -0.880 0.290 -1.544; H -1.039 2.065 -0.075; H 1.318 -1.787 -0.648; H 1.760 1.448 -0.350; H -0.817 -0.507 -2.096", "its_clusters_with_outer_waters": [{"hydrogen_bonds_given_to_the_outer_waters": 3, "hydrogen_bonds_taken_from_them": 6, "ωB97M-V_charge_on_them_e": -0.1, "B3LYP-D4_bonds_to_the_centre_Å": {"carboxyl O of C₂O₄": [1.946, 1.98], "OH": [1.784, 1.805, 1.806, 1.832]}, "ωB97M-V_chemical_potential_less_that_with_no_outer_waters_kJ_per_mol": 1.8}], "the_first_cluster's_B3LYP-D4_atoms_Å": "As 0.000 0.000 0.000; O -1.083 -0.479 1.587; C -0.560 -0.163 2.730; O -1.101 -0.289 3.817; C 0.881 0.401 2.600; O 1.296 0.459 1.376; O 1.541 0.744 3.570; O -0.584 1.714 0.278; O 0.618 -1.695 0.033; O 1.213 0.490 -1.246; O -1.402 -0.391 -1.031; H -1.285 1.942 -0.353; H 1.596 -1.727 -0.138; H 0.953 1.325 -1.724; H -1.153 -1.088 -1.707; O -1.901 1.579 -2.975; H -1.044 2.061 -2.935; H -1.812 0.904 -2.267; O 1.102 3.686 1.165; H 0.538 2.941 0.849; H 1.959 3.271 1.432; O -1.798 -0.331 -4.941; H -1.824 0.437 -4.314; H -1.136 -0.092 -5.606; O 1.233 4.898 -1.265; H 1.259 4.521 -0.347; H 2.131 5.222 -1.433; O 3.776 0.852 -0.261; H 4.334 1.207 -0.970; H 2.862 0.829 -0.633; O 3.461 2.476 2.011; H 3.019 1.882 2.646; H 3.638 1.904 1.228; O -0.084 4.124 3.635; H 0.330 4.019 2.746; H -0.508 4.994 3.608; O 0.649 2.684 -2.703; H 1.191 2.685 -3.506; H 0.876 3.524 -2.220; O -0.795 -2.088 -3.032; H 0.181 -1.989 -3.093; H -1.142 -1.536 -3.772; O 0.708 -3.047 2.462; H 0.647 -2.564 1.607; H 1.546 -3.530 2.406; O 3.301 -1.959 -0.531; H 3.644 -1.055 -0.366; H 3.083 -1.951 -1.486; O 1.954 -1.485 -2.975; H 2.333 -1.122 -3.789; H 1.700 -0.702 -2.426"}, {"species": "[AsO₂(C₂O₄)(OH)]²⁻", "spin": "singlet", "coordination_number": 4, "shape": "distorted tetrahedral", "bonds_to_the_centre": [{"donor": "carboxyl O of C₂O₄", "B3LYP-D4_lengths_Å": [1.873], "ωB97M-V_bond_orders": [0.53]}, {"donor": "O", "B3LYP-D4_lengths_Å": [1.648, 1.65], "ωB97M-V_bond_orders": [1.16, 1.15]}, {"donor": "OH", "B3LYP-D4_lengths_Å": [1.769], "ωB97M-V_bond_orders": [0.72]}], "ωB97M-V_charges_e": {"As": 2.1, "C₂O₄": -1.54, "OH": -0.43, "O, on average": -1.07}, "most_positive_proton": {"on": "O", "ωB97M-V_charge_e": 0.425, "B3LYP-D4_bond_length_Å": 0.974}, "ωB97M-V_levels_eV": {"highest filled": -9.454, "lowest empty": 0.78}, "ωB97M-V_dipole_D": 10.66, "ωB97M-V_SMD_solvation_energy_kJ_per_mol": -815.0, "CCSD_T1_diagnostic": 0.018, "B3LYP-D4_zero_point_energy_kJ_per_mol": 117.7, "symmetry_number": 1, "searched": {"relaxations by the learned potential": 220, "constitutions ranked by DFT": 19, "forms that DFT began to relax": 9}, "other_forms": [{"form": "[As(C₂O₄)(OH)₅]²⁻", "spin": "singlet", "shape": "octahedral", "donors": {"carboxyl O of C₂O₄": 1, "OH": 5}, "free_energy_above_it_with_no_outer_waters_kJ_per_mol": {"ωB97M-V": 19.0, "PBE0-D3(BJ)": 25.8, "r²SCAN-D4": 13.2, "LC-ωPBE-D3(BJ)": 23.9}}], "B3LYP-D4_harmonic_wavenumbers_cm⁻¹": "15i 51 69 97 176 206 213 256 281 284 302 318 372 547 659 756 808 828 856 906 914 1037 1226 1434 1622 1715 3736", "B3LYP-D4_atoms_Å": "As 0.000 0.000 0.000; O 0.162 0.665 1.743; C 1.090 0.201 2.569; O 1.880 -0.686 2.294; C 1.067 0.914 3.936; O 1.807 1.920 4.033; O 0.328 0.399 4.806; O -1.404 0.994 -0.414; O -0.534 -1.556 0.097; O 1.347 0.468 -0.830; H -1.125 1.904 -0.620", "forms_compared_with_outer_waters": {"about": "Each is from its own search, and as DFT left it. Their free energies are by ωB97M-V and the learned potential's vibrations, and are unsure by about 10 kJ/mol. ", "forms": [{"form": "[AsO₂(C₂O₄)(OH)]²⁻", "spin": "singlet", "shape": "tetrahedral", "donors": {"carboxyl O of C₂O₄": 1, "OH": 1, "O": 2}, "free_energy_kJ_per_mol": 0}, {"form": "[As(C₂O₄)(OH)₅]²⁻", "spin": "singlet", "shape": "octahedral", "donors": {"carboxyl O of C₂O₄": 1, "OH": 5}, "free_energy_kJ_per_mol": 27}]}, "its_clusters_with_outer_waters": [{"hydrogen_bonds_given_to_the_outer_waters": 1, "hydrogen_bonds_taken_from_them": 9, "ωB97M-V_charge_on_them_e": -0.51, "B3LYP-D4_bonds_to_the_centre_Å": {"carboxyl O of C₂O₄": [1.859], "O": [1.657, 1.661], "OH": [1.733]}, "ωB97M-V_chemical_potential_less_that_with_no_outer_waters_kJ_per_mol": -31.3}], "the_first_cluster's_B3LYP-D4_atoms_Å": "As 0.000 0.000 0.000; O 0.111 0.877 1.636; C 0.814 0.405 2.649; O 1.374 -0.678 2.660; C 0.864 1.382 3.841; O 1.913 2.046 3.967; O -0.148 1.395 4.585; O -1.182 1.058 -0.698; O -0.674 -1.500 0.232; O 1.484 0.116 -0.729; H -0.822 2.005 -0.712; O -3.108 -2.012 -0.965; H -2.231 -1.821 -0.557; H -3.113 -2.973 -1.089; O 1.186 -3.453 0.845; H 1.025 -4.192 0.241; H 0.502 -2.780 0.611; O 3.297 -1.796 -0.027; H 2.684 -2.475 0.334; H 2.676 -1.083 -0.314; O 4.801 -0.411 1.831; H 4.269 -0.937 1.184; H 4.488 -0.717 2.710; O -1.976 -2.065 2.555; H -1.504 -1.837 1.716; H -2.793 -2.498 2.267; O -2.567 0.346 3.767; H -2.365 -0.521 3.342; H -1.695 0.687 4.073; O 2.451 2.647 -0.416; H 2.925 2.565 0.449; H 2.156 1.721 -0.597; O -0.132 3.473 -0.579; H 0.838 3.272 -0.482; H -0.205 4.000 -1.389; O -3.382 2.086 1.812; H -4.170 2.518 2.174; H -3.098 1.456 2.522; O -0.034 2.984 6.839; H -0.043 2.428 6.023; H 0.847 3.387 6.844; O 3.799 2.187 1.943; H 4.164 1.273 1.864; H 3.138 2.128 2.670; O 3.599 -1.158 4.272; H 3.659 -2.105 4.469; H 2.730 -1.046 3.830"}], "run_times": ["a search by a learned potential (OrbMol-v2, with a cheap continuum), with single points and forces by B3LYP-D4 in C-PCM water in PySCF, 2 runs (17 to 18 atoms): 242 to 439 s each on 16 vCPUs (AMD EPYC).", "relaxation of the likeliest forms by B3LYP-D4 in C-PCM water, in PySCF, 2 runs (17 to 18 atoms): 412 to 448 s each on 8 vCPUs (AMD EPYC).", "a search by a learned potential (OrbMol-v2, with a cheap continuum), with single points by B3LYP-D4 in C-PCM water in PySCF (3 atoms): 18 s on 8 vCPUs (AMD EPYC).", "relaxation of the likeliest forms by B3LYP-D4 in C-PCM water, in PySCF (3 atoms): 17 s on 4 vCPUs (AMD EPYC).", "vibrations by B3LYP-D4 in C-PCM water, in PySCF (3 atoms): 5 s on 4 vCPUs (AMD EPYC).", "def2-TZVPD single points in PySCF, in four functionals in SMD water, and in ωB97M-V also in C-PCM and a vacuum, 8 runs (3 to 17 atoms): 11 to 1,119 s each on 4 vCPUs (AMD EPYC, Intel Xeon).", "vibrations by B3LYP-D4 in C-PCM water, in PySCF, 3 runs (11 to 17 atoms): 98 to 280 s each on 16 vCPUs (AMD EPYC, Intel Xeon).", "a search of outer waters by a learned potential (OrbMol-v2, with a cheap continuum), 3 runs (47 to 53 atoms): 854 to 1,092 s each on 32 vCPUs (AMD EPYC).", "relaxation with outer waters by B3LYP-D4 in C-PCM water, in PySCF, 3 runs (47 to 53 atoms): 871 to 1,052 s each on 16 vCPUs (AMD EPYC, Intel Xeon).", "vibrations with outer waters by B3LYP-D4 in C-PCM water, in PySCF, 4 runs (47 to 51 atoms): 1,114 to 2,569 s each on 32 vCPUs (AMD EPYC, Intel Xeon).", "def2-TZVPD single points in PySCF, in three functionals in SMD water, 2 runs (51 to 53 atoms): 584 to 750 s each on 32 vCPUs (AMD EPYC).", "def2-TZVPD single points in PySCF, in three functionals in SMD water (47 atoms): 1,075 s on 16 vCPUs (Intel Xeon)."]}